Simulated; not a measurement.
{"formula": "Cu2CdSiSe3S", "space_group": "Cm", "property": "electric field gradients and quadrupole couplings", "method": {"name": "r²SCAN", "program": "dft", "known_error": "In our tests on 74 crystals, 83 quadrupole couplings of various elements lay typically 10% from the measured ones, and within 25% four times in five, though small ones can be far off."}, "notes": ["The gradients are for atoms at rest. Vzz is the tensor's principal value of largest size. A coupling is the size of eQVzz/h, for the isotope's tabulated quadrupole moment Q (Stone, IAEA, INDC(NDS)-0833, 2021). A site's number counts its element's sites in the structure's order.", "The remaining notes are on the crystal's structure and ground state.", "r²SCAN puts Cu's and Ag's filled d levels too high, so such a compound's gap is typically 0.6 to 1.1 eV too narrow, and can close."], "values": {"sites": {"Cu": {"Vzz_1e21_V_per_m2": -1.41, "asymmetry": 0.35, "Vzz_axis": "at 17° to its shortest bond (to S)", "isotope": "63Cu", "quadrupole_coupling_size_MHz": 7.53, "highest_NQR_line_MHz": 3.84}, "Cd": {"Vzz_1e21_V_per_m2": 6.74, "asymmetry": 0.11}, "Si": {"Vzz_1e21_V_per_m2": -0.33, "asymmetry": 0.57}, "Se1": {"Vzz_1e21_V_per_m2": 22.9, "asymmetry": 0.15}, "Se2": {"Vzz_1e21_V_per_m2": 22.6, "asymmetry": 0.4}, "S": {"Vzz_1e21_V_per_m2": 9.51, "asymmetry": 0.15, "isotope": "33S", "quadrupole_coupling_size_MHz": 16.0, "highest_NQR_line_MHz": 8.01}}}, "structure": {"cell": {"a": 7.997, "b": 8.022, "c": 6.658, "beta": 126.3}, "sites": [["Cu", "4b", 0, 0.2357, 0], ["Cd", "2a", 0.4883, 0, 0.4791], ["Si", "2a", 0.9994, 0, 0.4805], ["Se", "2a", 0.6422, 0, 0.2172], ["Se", "4b", 0.1273, 0.2235, 0.7484], ["S", "2a", 0.0897, 0, 0.2321]], "relaxed_in": "r²SCAN", "starting_structure": "a calculated one from the Open Quantum Materials Database"}, "ground_state": {"method": "r²SCAN", "program": "dft", "energy_above_hull_meV_per_atom": 7, "magnetic_order": "none"}, "notes_on_the_results": {"notes": ["By Löwdin's projections, Cu's d orbitals hold 9.84 electrons, and dxy + dx²−y² − (dxz + dyz)/2 − dz² is +0.01, with z along the axis of Vzz. These counts move charge from anions to cations, so they compare only between sites with like neighbours, and to about 0.03 electron. A positive imbalance makes Vzz more positive, but uneven p orbitals, which aren't counted, often outweigh it."]}, "run_times": {"this_property": ["r²SCAN single point with electric field gradients (8 atoms, 245 k-points): 16 s on 4 vCPUs (AMD EPYC).", "r²SCAN single point (8 atoms, 245 k-points): 29 s on 4 vCPUs (AMD EPYC).", "Together these used 3.0 vCPU-minutes."]}}